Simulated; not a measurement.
{"formula": "Ta3V3Ir2", "space_group": "Pmm2", "property": "plasma frequency and Fermi velocity", "method": {"name": "r²SCAN", "program": "The DFT code and BoltzTraP2 26.3.1", "known_error": "In our tests on 28 metals, its plasma frequencies missed the measured ones by 13% in the median and were mostly too high, most of all in the magnets Fe and FeSn, at 1.7 and 2.6 times the measured."}, "notes": ["BoltzTraP2 interpolated the bands from 288 irreducible k-points. The sums over the Fermi surface are at 300 K, without spin–orbit coupling. The plasma frequency is Drude's, unscreened. All electrons are taken to have one mean free path λ, which isn't calculated. Correlations that make electrons heavier are left out."], "structure": {"cell": {"a": 4.919, "b": 5.045, "c": 4.947}, "sites": [["Ta", "1a", 0, 0, 0], ["Ta", "2h", 0.5, 0.2506, 0.2599], ["V", "1a", 0, 0, 0.5022], ["V", "2f", 0.2493, 0.5, 0.7541], ["Ir", "1b", 0, 0.5, 0.258], ["Ir", "1c", 0.5, 0, 0.7545]], "relaxed_in": "r²SCAN", "starting_structure": "a calculated one from the Open Quantum Materials Database"}, "values": {"plasma_frequency_eV": 3.67, "rms_fermi_velocity_1e5_m_per_s": 4.18, "resistivity_times_mean_free_path_1e-16_ohm_m2": 15.9, "lowest_plasma_frequency_eV": 3.63, "highest_plasma_frequency_eV": 3.72, "resistivity_times_mean_free_path_along_best_axis_1e-16_ohm_m2": 15.6, "resistivity_times_mean_free_path_along_worst_axis_1e-16_ohm_m2": 16.4}, "ground_state": {"method": "r²SCAN", "program": "dft", "energy_above_hull_meV_per_atom": 68, "magnetic_order": "none"}, "notes_on_the_results": {"notes": ["The plasma frequency is 3.72 eV along c, 3.67 along b and 3.63 along a, with a root mean square of 3.67. On their own k-mesh, these sums have 0.45 states per eV and atom at the Fermi level.", "The resistivity times λ is 15.6 × 10⁻¹⁶ Ω m² along c, 15.7 along b and 16.4 along a, with a harmonic mean of 15.9."]}, "run_times": {"this_property": ["r²SCAN single point with band energies (8 atoms, 360 k-points, bands at 112 k-points): 36 s on 4 vCPUs (Intel Xeon).", "r²SCAN single point with band energies, 2 runs (8 atoms, 360 k-points): 8 s (bands at 288 k-points) and 19 s (bands at 320 k-points) on 16 vCPUs.", "BoltzTraP2, band interpolation and Boltzmann transport, 2 runs (8 atoms, 7 bands): 4 s (112 irreducible k-points) and 6 s (288 irreducible k-points) on 4 vCPUs (AMD EPYC).", "Together these used 10 vCPU-minutes."]}}